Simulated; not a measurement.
{"formula": "ZrTaCr", "space_group": "Imma", "property": "orbital make-up of the electronic states", "method": {"name": "r²SCAN, with Löwdin's projections of the states", "program": "our DFT code", "known_error": "In our tests on 61 crystals, our DFT code and VASP agreed within 0.05 eV on a centre and 1 point on a share nine times in ten, but another choice of orbitals often changes a share by 10 to 60% of itself, and typically moves a centre by 0.1 eV, or by 0.3 for an early metal's d and 0.7 for a metal's p."}, "notes": ["Our DFT code projects the states on free atoms' orbitals, made orthogonal by Löwdin's method, and our own script averages over energy, so counts and shares are approximate.", "A shell's centre is the mean energy of the middle 80% of its filled states, over all its element's atoms, and its marks are the means around their 10% and 90% points. Its count includes its share of the bonds, so a formally empty shell has one too.", "Energies are from the Fermi level, and states are counted down to −17 eV. A shell may have gaps between its marks, so its centre is a mean and needn't be a level. Weight in a distant band can pull a mark far out, and the centre too.", "Densities of states are of both spins, and are converged to about 5%, except beside narrow peaks and in dips. Those at the Fermi level are averaged over about 0.1 eV, so beside a steep edge they take in its tail.", "The rest of the states lies in shells that aren't named, such as most elements' outer s, or in no orbital, as between the atoms. Most metals' empty p shells aren't projected on, so their neighbours' counts and shares take in part of that weight.", "These states are calculated without spin–orbit coupling, which would split Ta 5d.", "The remaining notes are on the crystal's structure and ground state.", "r²SCAN puts the magnetic metals Cr, Fe and Co too low in energy beside many of their compounds, so one that has been made can seem unstable, most of all where that element is among its competing phases.", "r²SCAN can give a metal moments that are too large, or that the real one lacks, and can choose the wrong order."], "structure": {"cell": {"a": 5.283, "b": 5.545, "c": 7.52}, "sites": [["Zr", "4e", 0, 0.25, 0.6252], ["Ta", "4a", 0, 0, 0], ["Cr", "4c", 0.25, 0.25, 0.25]], "relaxed_in": "r²SCAN", "starting_structure": "a guess, made by putting other elements into a known structure and scaling its cell"}, "values": {"filled_shells": {"Zr 4d": {"electrons_per_atom": 3.0, "centre_eV": -1.36, "lower_mark_eV": -3.3, "upper_mark_eV": -0.2}, "Ta 5d": {"electrons_per_atom": 4.1, "centre_eV": -1.68, "lower_mark_eV": -3.3, "upper_mark_eV": -0.3}, "Cr 3d": {"electrons_per_atom": 5.0, "centre_eV": -1.84, "lower_mark_eV": -3.2, "upper_mark_eV": -0.6}}, "states_at_the_fermi_level_per_eV_per_atom": 1.06, "mean_states_per_eV_per_atom_in_ranges_from_the_fermi_level": {"−1.5 to 0 eV": 1.38, "−0.3 to 0 eV": 1.38, "0 to 0.3 eV": 0.84, "0 to 1.5 eV": 0.89}, "shares_at_the_fermi_level_percent": {"Zr 4d": 32, "Ta 5d": 28, "Cr 3d": 25, "the rest": 15}, "states_at_the_fermi_level_per_eV_per_atom_of_its_element": {"Zr 4d": 1.02, "Ta 5d": 0.88, "Cr 3d": 0.81}}, "ground_state": {"method": "r²SCAN", "program": "our DFT code", "energy_above_hull_meV_per_atom": 81, "magnetic_order": "antiferromagnetic"}, "notes_on_the_results": {"notes": ["Within 1.5 eV of the Fermi level the density of states, per eV and atom and averaged over about 0.1 eV, is highest (1.71) at the lower end of that range. Within 1.5 eV of the Fermi level it is lowest (0.38) at +0.50 eV."]}, "run_times": {"this_property": ["Our DFT code, r²SCAN single point with density of states (6 atoms, 8×8×8 k-mesh, 15×15×15 k-mesh for the density of states, spin-polarised): 74 s on 16 vCPUs (AMD EPYC)."]}}